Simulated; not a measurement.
{"material": "amorphous Si₃₀Ge₁₉S₃₇Te₁₄", "nominal_atomic_percent": {"Ge": 19.0, "S": 37.0, "Si": 30.0, "Te": 14.0}, "how_its_cells_were_made": "A learned potential (a NEP) cooled 6 melts of about 100 atoms (starting temperature 1200 K) at 0.7 K/ps, under 0.3 GPa, and another, PET-MAD, annealed them. VASP, in r²SCAN+rVV10 without spin, then relaxed each glass's atoms and volume at 0 K. The melts were cooled under a load, which was chosen to bring six trial glasses near their measured densities. So fast a quench leaves more disorder than a real glass has, and the composition may really crystallise or unmix.", "cell": "Number 2 of 6. One cell's values scatter about the glass's.", "atoms_in_the_cell": {"Ge": 19, "S": 37, "Si": 30, "Te": 14}, "structure": {"method": "A learned potential's quench, last relaxed in r²SCAN+rVV10 by our DFT code.", "cubic_cell_side_angstrom": 13.884, "positions_angstrom": {"Ge": [[10.46, 8.02, 2.65], [0.64, 3.21, 5.02], [13.55, 5.42, 0.56], [3.75, 1.66, 12.04], [7.08, 2.22, 1.02], [11.34, 4.43, 1.09], [1.23, 3.54, 0.45], [7.38, 10.48, 4.39], [3.26, 3.22, 1.69], [4.69, 1.57, 0.52], [12.39, 4.62, 4.75], [3.77, 9.39, 5.08], [9.49, 5.84, 1.95], [7.91, 3.49, 12.79], [5.95, 8.41, 4.61], [9.43, 9.08, 4.63], [6.94, 12.62, 2.96], [6.2, 2.0, 4.93], [4.5, 13.15, 3.11]], "S": [[4.13, 10.1, 7.19], [0.11, 1.59, 0.43], [12.25, 8.11, 6.75], [0.24, 6.66, 10.8], [3.8, 13.45, 0.99], [11.66, 4.89, 11.36], [10.36, 12.47, 9.72], [9.38, 9.74, 8.03], [11.98, 3.14, 2.86], [8.76, 5.95, 9.56], [2.04, 0.04, 11.81], [13.48, 10.06, 1.88], [10.66, 2.62, 13.75], [3.13, 10.84, 12.22], [1.09, 9.47, 8.78], [12.14, 9.75, 10.09], [6.68, 7.2, 6.4], [10.94, 10.76, 4.75], [12.75, 1.37, 11.04], [3.58, 0.21, 6.6], [4.65, 1.17, 10.05], [7.41, 2.34, 8.37], [0.11, 11.02, 5.74], [9.86, 2.48, 10.24], [3.18, 6.98, 8.84], [4.72, 4.04, 7.86], [1.73, 8.09, 13.74], [4.1, 5.25, 1.16], [10.01, 9.75, 1.28], [9.3, 9.84, 11.88], [6.3, 11.14, 10.84], [11.98, 8.12, 13.11], [11.16, 4.67, 7.79], [6.22, 7.2, 2.76], [4.83, 8.03, 12.01], [2.07, 8.01, 5.63], [4.01, 5.06, 4.68]], "Si": [[2.92, 3.24, 4.12], [11.94, 9.91, 0.43], [1.78, 7.97, 10.11], [12.62, 12.04, 7.06], [7.79, 5.35, 5.98], [12.61, 9.52, 5.15], [9.92, 0.72, 4.59], [5.67, 2.98, 9.48], [8.17, 0.04, 1.33], [9.46, 5.99, 7.5], [10.31, 4.51, 9.73], [0.02, 7.2, 12.86], [2.64, 8.64, 7.59], [12.84, 8.41, 3.09], [11.16, 10.84, 8.52], [3.98, 1.15, 4.69], [1.47, 0.65, 6.78], [0.59, 1.49, 12.25], [5.13, 10.13, 12.29], [7.67, 0.1, 4.85], [11.32, 2.83, 11.74], [2.82, 8.74, 12.03], [10.09, 8.17, 6.76], [10.91, 11.06, 11.22], [6.78, 3.42, 3.08], [6.48, 3.47, 6.78], [8.69, 4.54, 3.88], [5.28, 5.25, 2.93], [10.47, 3.05, 4.53], [7.77, 11.23, 12.41]], "Te": [[0.62, 0.63, 4.37], [0.53, 6.45, 2.81], [1.03, 2.98, 7.6], [6.51, 10.31, 0.49], [10.52, 13.67, 2.32], [0.53, 13.02, 8.57], [12.23, 12.07, 13.08], [1.98, 3.64, 11.76], [8.34, 13.66, 12.7], [2.99, 11.01, 3.25], [7.97, 6.02, 13.78], [5.64, 4.44, 11.49], [11.38, 0.35, 6.64], [7.22, 12.11, 6.47]]}}, "density": {"method": "The volume that VASP's r²SCAN+rVV10 gave after the learned potential's quench.", "known_error": "It was about 4% under the measured density in 32 chalcogenide glasses and films.", "g_per_cm3": 3.22}, "thermal_conductivity": {"method": "Calculated by the harmonic theory of Allen and Feldman, in r²SCAN+rVV10 without spin, by our plane-wave PAW DFT code. That relaxed the cell's atoms again at its volume, to 0.003 eV/Å, and found its force constants by perturbation theory, at 300 eV and Γ. They were interpolated to 4×4×4 wavevectors, with the long-ranged forces of the Born charges. A mode's diffusivity sums its couplings to the others by the heat flux, and we gave that sum's delta function a Gaussian's standard deviation of 0.66 meV, which is four spacings of the lower half of the modes. The modes have Bose–Einstein statistics, and the structure is frozen at every temperature. Anharmonicity, the long free paths of sound waves, any electrons' heat and a film's interfaces are left out.", "known_error": "It usually reads low, and it failed its check on changes. For about 35 chalcogenide glasses and films at room temperature, it gave a median of about 0.75 of the measured value, and 0.6 to 1.15 for eight in ten. Most bulk selenides read about 0.7, as did Ge₂Sb₂Te₅, the best-measured film, while one laboratory's films and two Te-rich glasses mostly read high. It followed the changes among bulk Ge–Ga–Se glasses, but among like tellurides it did worse than assuming none. Other temperatures are unchecked, and many such glasses soften or crystallise below 600 K.", "at_300_k_w_per_m_k": 0.212, "along_x_y_and_z_at_300_k_w_per_m_k": [0.231, 0.175, 0.231], "by_temperature_w_per_m_k": {"100 K": 0.171, "150 K": 0.191, "200 K": 0.202, "250 K": 0.208, "300 K": 0.212, "400 K": 0.217, "500 K": 0.219, "600 K": 0.22}}, "dielectric_response": {"method": "Perturbation theory in r²SCAN+rVV10 by our DFT code, on one shifted k-point, with the ions' part from the harmonic modes at Γ. One soft mode can dominate that part in a cell.", "known_error": "These weren't checked against measurements, and defect levels in a quenched cell's gap can inflate them. In 99 chalcogenide cells the electronic constant was a median 6% above that of a method in VASP, and the static one 9%.", "electronic_dielectric_constant": 7.23, "static_dielectric_constant": 9.6, "mean_born_charges_e": {"Ge": 1.04, "S": -1.58, "Si": 1.78, "Te": -1.04}}, "run_times": ["r²SCAN+rVV10 relaxation, perturbation theory with a field and Allen–Feldman sums in our DFT code (100 atoms): 520 s on 16 vCPUs (AMD EPYC)."]}